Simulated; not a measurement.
{"formula": "TaCo2B2", "space_group": "Cmc2_1", "property": "relaxed structure and formation energy", "method": {"name": "r²SCAN", "program": "dft", "known_error": "On magnetic metals in our tests, it missed measured formation enthalpies by 0.08 eV per atom and volumes by 2% on average. Its competing phases and elements may have used any of our builds. Put on one zero, their energies agreed within 0.13 meV per atom in nine of ten, but about one magnetic run in fifty ended in another state."}, "notes": ["A learned potential took the relaxation's first steps, and DFT finished it. No distortion of lower symmetry was looked for, except any that an order of spins or orbitals brings, so the crystal may be unstable against one.", "The values with spin–orbit coupling rest on a further run, with no atom moved and the spins started along c. All the others leave it out.", "The hull is built from a list of measured and predicted phases of these elements, in the same method. Most of those were relaxed by a learned potential and then loosely by DFT, which in a few left the potential's cell as it was.", "In our tests the cohesive energies of 22 transition metals missed by 0.4 eV per atom on average, and a compound carries its elements' errors in proportion.", "The states at the Fermi level are averaged over about 0.1 eV.", "A label such as Co1 counts that element's sites, in the structure's order.", "The formation energy is relative to bcc Ta, ferromagnetic fcc Co (lower in r²SCAN than its usual form) and α-rhombohedral B.", "r²SCAN puts the magnetic metals Cr, Fe and Co too low in energy beside many of their compounds, so one that has been made can seem unstable, most of all where that element is among its competing phases. In our tests, the formation energies of CoSb, Co₂P, Zr₂Co, HfCo₂, FeGe, FeSi and Cr₃Si lay about 0.1 to 0.2 eV per atom above measured ones, but those of Pt's alloys with Cr or Fe (CrPt₃, FePt, FePt₃ and Fe₃Pt) lay about as far below."], "caution": "Some of these results are doubtful; see the notes after them.", "values": {"formation_energy_eV_per_atom": -0.46, "energy_above_hull_meV_per_atom": 44, "cohesive_energy_eV_per_atom": 6.42, "band_gap_eV": 0.0, "states_at_fermi_level_per_eV_per_atom": 0.67, "unenhanced_sommerfeld_coefficient_mJ_per_K2_per_mol_of_atoms": 1.58, "density_g_per_cm3": 11.16, "volume_Å3_per_atom": 9.53, "magnetic_order": "antiferromagnetic", "kind_of_order_is_decided_in_this_method": false, "net_moment_μB_per_formula_unit": 0.0, "formation_energy_with_spin_orbit_eV_per_atom": -0.46, "band_gap_with_spin_orbit_eV": 0.0, "states_at_fermi_level_with_spin_orbit_per_eV_per_atom": 0.67, "dimensions_of_bonding": 3, "is_polar": true, "nearest_neighbours_Å": {"B–B": 1.84, "Co–B": 2.03, "Ta–B": 2.46}, "neighbours": {"Ta": "7 B at 2.46 to 2.54 Å, 9 Co at 2.64 to 2.99 Å and 2 Ta at 3.19 Å", "Co1": "5 B (1 at 2.03, 2 at 2.04 and 2 at 2.06 Å), 3 Co (1 at 2.37 and 2 at 2.40 Å) and 4 Ta (1 at 2.64, 1 at 2.73 and 2 at 2.74 Å)", "Co2": "4 B (1 at 2.03, 2 at 2.10 and 1 at 2.15 Å), 3 Co (1 at 2.37 and 2 at 2.40 Å) and 5 Ta (2 at 2.65, 2 at 2.75 and 1 at 2.99 Å) [CoB₄ tetrahedron, angles 99 to 118°]", "B1": "1 B at 1.84 Å, 5 Co (1 at 2.03, 2 at 2.06 and 2 at 2.10 Å) and 3 Ta (1 at 2.50 and 2 at 2.52 Å)", "B2": "1 B at 1.84 Å, 4 Co (1 at 2.03, 2 at 2.04 and 1 at 2.15 Å) and 4 Ta (2 at 2.46 and 2 at 2.54 Å)"}, "lowest_mixture_of_other_formulas": [{"formula": "TaCoB2", "space_group": "Pnma", "share_of_atoms": 0.8, "formation_energy_eV_per_atom": -0.63, "structure_is_from": "our own calculations"}, {"formula": "Co", "share_of_atoms": 0.2}], "energy_above_that_mixture_meV_per_atom": 44}, "structure": {"cell": {"a": 3.192, "b": 9.493, "c": 6.292}, "sites": [["Ta", "4a", 0, 0.0855, 0], ["Co", "4a", 0, 0.1926, 0.3866], ["Co", "4a", 0, 0.3847, 0.1468], ["B", "4a", 0, 0.2548, 0.6958], ["B", "4a", 0, 0.4326, 0.8133]], "relaxed_in": "r²SCAN", "before_relaxation": {"source": "a calculated one from the Alexandria database", "space_group": "Cmc2_1", "cell": {"a": 3.207, "b": 9.578, "c": 6.341}, "sites": [["Ta", "4a", 0, 0.0856, 0], ["Co", "4a", 0, 0.192, 0.3877], ["Co", "4a", 0, 0.3845, 0.1486], ["B", "4a", 0, 0.2565, 0.6971], ["B", "4a", 0, 0.4325, 0.8132]]}}, "notes_on_the_results": {"notes": ["Another structure of this formula, one from OQMD in space group I4/mmm, lies 40 meV per atom below the crystal. That structure has a formation energy of −0.500 eV per atom and 9.5 Å³ per atom, and is listed with 5 atoms in its primitive cell. On its own mesh of k-points, that structure's gap is zero in r²SCAN.", "The magnetic order is undecided, since the lowest states are too close to rank with confidence. DFT often gives a metal weak moments that the real one lacks, so this one's may not be real."]}, "run_times": {"relaxation_and_ground_state": ["The learned potential PET-OMat, first guess at the structure, which DFT may not use (10 atoms): 7 s on 4 vCPUs (Intel Xeon).", "r²SCAN single point, 8 runs (10 atoms): from 11 s (324 k-points, light settings) to 41 s (324 k-points, spin-polarised, light settings) on 4 vCPUs (Intel Xeon), summing to 3.5 min.", "r²SCAN single point, 7 runs (spin-polarised): from 9 s (10 atoms, 324 k-points, light settings) to 2.8 min (20 atoms, 480 k-points) on 16 vCPUs (Intel Xeon), summing to 5.8 min.", "r²SCAN relaxation, 2 runs (10 atoms, 400 k-points): 6 s (2 steps) and 15 s (7 steps) on 16 vCPUs.", "r²SCAN single point with band energies, 2 runs (20 atoms, 480 k-points, bands at 287 k-points, spin-polarised): 2.6 to 3.6 min each on 16 vCPUs (Intel Xeon).", "r²SCAN single point with density of states (20 atoms, 135 k-points, 1,080-point k-mesh for the density of states, spin-polarised): 1.9 min on 16 vCPUs (Intel Xeon).", "r²SCAN+SOC single point with density of states (20 atoms, 135 k-points, 1,080-point k-mesh for the density of states): 8.6 min on 16 vCPUs (Intel Xeon).", "Together these used 6.3 vCPU-hours."]}}